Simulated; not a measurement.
{"formula": "HPO3", "space_group": "P2_1/c", "property": "band gap", "method": {"name": "HSE06, without phonons or spin–orbit coupling, but for the values that name the coupling", "program": "dft"}, "notes": ["HSE06's band edges were sought on its k-mesh, at points where the ground state's bands lie at or near their edges, and where its own levels pointed to a narrower gap. So a place that symmetry doesn't fix is usually taken from those bands, and is only rough.", "Coordinates of k are in the reciprocal axes of the conventional cell."], "values": {"band_gap_eV": 7.45, "gap_type": "indirect", "valence_top_at": "near k = (0.14, 0.38, −0.02)", "conduction_bottom_at": "Γ", "least_direct_gap_eV": 7.5, "least_direct_gap_at": "Γ", "band_gap_with_spin_orbit_eV": 7.45}, "structure": {"cell": {"a": 6.178, "b": 7.126, "c": 5.143, "beta": 103.78}, "sites": [["H", "4e", 0.1141, 0.0792, 0.2937], ["P", "4e", 0.2605, 0.7001, 0.9335], ["O", "4e", 0.0621, 0.6783, 0.3934], ["O", "4e", 0.2394, 0.0128, 0.4315], ["O", "4e", 0.4121, 0.7434, 0.2284]], "relaxed_in": "r²SCAN+rVV10", "starting_structure": "a calculated one from the Alexandria database"}, "ground_state": {"method": "r²SCAN+rVV10", "program": "dft", "energy_above_hull_meV_per_atom": 71, "band_gap_eV": 6.22, "magnetic_order": "none"}, "notes_on_the_results": {"notes": ["Spin–orbit coupling doesn't change the gap in r²SCAN on this structure, and so is taken not to change HSE06's.", "The remaining notes are on the crystal's structure and ground state.", "The crystal lies 71 meV per atom above another structure of this formula, one from our own calculations in space group Pbcm."], "on_the_method": {"known_error": "In our tests on 19 crystals other than halides to which it gave over 6 eV, HSE06 missed the measured gap, mostly an edge of absorption, by 0.65 eV on average, and was usually too narrow."}}, "run_times": {"this_property": ["HSE06 single point with band energies (20 atoms, 24 k-points, bands at 5 k-points): 16 s on 16 vCPUs (Intel Xeon).", "r²SCAN single point (20 atoms, 40 k-points): 11 s on 4 vCPUs (Intel Xeon).", "r²SCAN single point (20 atoms, 168 k-points): 8 s on 16 vCPUs (Intel Xeon).", "r²SCAN single point with band energies (20 atoms, 40 k-points, bands at 96 k-points): 11 s on 16 vCPUs (Intel Xeon).", "r²SCAN single point with band energies (20 atoms, 40 k-points, bands at 20 k-points): 17 s on 4 vCPUs (Intel Xeon).", "r²SCAN+SOC single point with band energies (20 atoms, 40 k-points, with a search for the band edges over many further k-points): 18 s on 16 vCPUs (Intel Xeon).", "Together these used 16 vCPU-minutes.", "Of these, the runs added for a study of the band edges with spin–orbit coupling (methods run: r²SCAN, r²SCAN+SOC) used 12 vCPU-minutes.", "A calculation may also rest on runs that weren't added for it."]}}